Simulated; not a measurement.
{"material": "amorphous Hf₇₁Ti₂₉ oxide", "family": "amorphous high-κ oxides", "design": {"base": "Hf", "second": "Ti", "second_percent": 29, "third": null, "third_percent": 0, "fourth": null, "fourth_percent": 0, "nitrogen": 0}, "nominal_atomic_percent": {"Hf": 23.67, "O": 66.67, "Ti": 9.67}, "method": "One cell of this glass, which learned potentials quenched from the melt and DFT then relaxed. One cell's values scatter about the glass's. Springs kept the hot anions from pairing. So fast a quench leaves more disorder than a real glass has, and the composition may really crystallise or unmix. VASP then calculated the cells in r²SCAN+rVV10 at one k-point, without spin. A cell counts as relaxed if no force is over 0.15 eV/Å. A learned potential proposes how the ions follow a strain or a field, and directions in which it slides are pinned. That can leave one cell's modulus a fifth too high. The moduli are Voigt's averages, an upper bound. Neighbours are counted within 1.32 times the cation's usual distance to its three nearest anions, and their means are over the cations. The mean bond length averages each kind of bond's median. The formation energy is from the elements' crystals and molecules, whose runs had their own cutoff and k-meshes, with no correction. The electrons' responses are plain r²SCAN's. The spectrum is of independent electrons on a finer mesh, with the empty bands raised by HSE06's shift. Tauc's line is fitted where α is 30,000 to 200,000 per cm, and no gap is given where it ends well below the cells' lowest transitions. The index is at 633 nm, from ε∞ in a finite field, with that spectrum's dispersion.", "check_against_measurements": {"summary": "Against measurements on dense films and bulk glasses of oxides and oxynitrides, this method's mean error, and its root-mean-square error in a change, were: density 1% low and 5% (45 cases); Young's modulus 18% low and 21% (29 cases); index 1% high and 3% (34 cases); dielectric constant κ 3% low and 37% (76 cases); Tauc gap 13% low and 23% (31 cases, and 1 with no value). Over amorphous materials of all sorts, they were 1% high and 2% for 50 bond lengths, and 1% high and 13% for 53 coordination numbers. No formation energy or thermal conductivity was compared.", "properties": {"density": {"bar": "met", "least_change_taken_as_resolved": "12%"}, "Young's modulus": {"bar": "missed, with an error in a change of 21% (23% among films), against a bar of 11% and 64% for predicting no change", "least_change_taken_as_resolved": "26%"}, "refractive index": {"bar": "missed, with an error in a change of 4.1% among films, against a bar of 3.5% and 19% for predicting no change", "least_change_taken_as_resolved": "7%"}, "dielectric constant κ": {"bar": "missed, with an error in a change of 37% (45% among films), against a bar of 15% and 90% for predicting no change", "least_change_taken_as_resolved": "57%"}, "Tauc gap": {"bar": "missed, with an error in a change of 23%, against a bar of 9% and 39% for predicting no change", "least_change_taken_as_resolved": "26%"}, "mean bond length": {"bar": "missed, with an error in a change of 2.7% among films, against a bar of 2% and 22% for predicting no change", "least_change_taken_as_resolved": "4%"}, "mean coordination number": {"bar": "missed, with an error in a change of 13% (15% among films), against a bar of 10% and 69% for predicting no change", "least_change_taken_as_resolved": "17%"}}}, "atoms_in_the_cell": {"Hf": 24, "O": 68, "Ti": 10}, "density_g_per_cm3": 7.677, "youngs_modulus_gpa": 121.966, "mean_coordination": 6.088, "mean_bond_length_angstrom": 2.065, "formation_energy_ev_per_atom": -3.579, "bulk_modulus_gpa": 102.122, "shear_modulus_gpa": 46.876, "failures": [], "structure_from_the_learned_potential": {"cubic_cell_side_angstrom": 10.848, "positions_angstrom": {"Hf": [[7.693, 3.463, 7.205], [5.489, 6.859, 6.08], [8.39, 2.536, 3.445], [2.148, 5.958, 8.293], [5.325, 0.561, 8.645], [9.716, 5.817, 8.788], [7.477, 5.78, 3.353], [1.779, 8.0, 5.48], [10.818, 10.448, 3.047], [3.947, 8.522, 8.104], [10.18, 2.421, 9.047], [8.328, 0.597, 5.935], [7.178, 9.523, 3.164], [3.218, 9.162, 2.841], [8.016, 7.42, 0.491], [1.534, 7.974, 0.243], [7.741, 0.772, 0.542], [2.246, 2.969, 9.525], [5.245, 3.725, 4.55], [2.818, 1.041, 4.104], [5.317, 9.391, 0.437], [2.632, 5.592, 2.693], [4.517, 6.004, 10.65], [10.156, 5.527, 5.435]], "O": [[5.928, 4.828, 9.863], [7.835, 7.618, 2.548], [0.052, 7.278, 4.582], [5.556, 0.771, 0.333], [6.232, 8.453, 4.855], [9.229, 9.416, 3.934], [7.18, 5.582, 1.322], [4.285, 2.334, 3.252], [9.04, 1.895, 7.372], [3.33, 4.56, 4.551], [4.222, 10.392, 7.227], [0.997, 9.619, 9.772], [1.541, 5.976, 6.231], [5.957, 4.645, 6.617], [6.275, 2.517, 8.297], [3.936, 2.069, 8.828], [4.235, 5.371, 1.623], [6.595, 0.142, 7.109], [2.171, 2.078, 5.564], [0.452, 4.535, 8.647], [3.021, 4.844, 9.834], [6.917, 10.261, 9.554], [3.487, 8.379, 0.998], [1.209, 9.259, 1.862], [2.019, 8.164, 7.562], [6.806, 10.842, 4.698], [9.891, 8.381, 0.341], [2.727, 7.374, 3.703], [3.919, 8.151, 5.899], [4.671, 2.501, 6.099], [8.95, 5.01, 6.97], [8.613, 3.895, 9.136], [9.551, 1.088, 4.39], [3.096, 7.342, 9.702], [8.087, 7.553, 9.126], [1.498, 6.343, 1.267], [5.714, 5.796, 4.34], [5.938, 7.569, 10.746], [3.022, 2.478, 0.554], [9.562, 9.617, 8.77], [7.476, 2.541, 5.406], [4.179, 10.48, 4.511], [7.395, 2.758, 0.507], [9.745, 2.844, 2.054], [7.375, 9.564, 1.029], [8.362, 6.847, 5.101], [7.521, 0.882, 2.514], [3.384, 0.234, 2.016], [9.028, 5.756, 10.681], [0.526, 2.868, 10.752], [0.239, 9.264, 6.267], [9.029, 4.637, 3.962], [6.718, 3.734, 3.196], [6.027, 8.332, 7.488], [1.398, 4.044, 2.699], [0.535, 7.041, 9.303], [9.818, 0.007, 1.381], [2.817, 4.007, 7.509], [4.266, 9.86, 9.624], [9.298, 0.943, 10.052], [10.048, 7.226, 7.199], [1.751, 9.94, 4.237], [1.041, 1.808, 8.435], [8.458, 9.441, 6.545], [4.195, 6.409, 7.677], [5.282, 9.277, 2.473], [1.128, 1.286, 2.861], [0.278, 3.827, 5.435]], "Ti": [[2.019, 3.865, 5.762], [7.493, 4.401, 10.717], [4.281, 1.659, 1.456], [4.71, 3.399, 7.6], [0.631, 2.761, 1.762], [9.445, 8.302, 5.413], [10.241, 10.037, 10.519], [5.465, 9.953, 5.742], [0.167, 8.664, 8.041], [7.668, 9.087, 8.291]]}}, "structure_relaxed_by_dft": {"cubic_cell_side_angstrom": 10.816, "positions_angstrom": {"Hf": [[7.673, 3.453, 7.191], [5.481, 6.841, 6.052], [8.372, 2.528, 3.451], [2.129, 5.939, 8.253], [5.303, 0.565, 8.613], [9.67, 5.822, 8.775], [7.455, 5.755, 3.345], [1.768, 7.993, 5.446], [10.785, 10.414, 3.048], [3.921, 8.5, 8.065], [10.159, 2.444, 9.019], [8.335, 0.588, 5.931], [7.167, 9.509, 3.147], [3.227, 9.13, 2.823], [8.0, 7.392, 0.498], [1.533, 7.954, 0.231], [7.736, 0.77, 0.542], [2.244, 2.967, 9.505], [5.212, 3.723, 4.537], [2.808, 1.033, 4.076], [5.307, 9.365, 0.422], [2.607, 5.572, 2.681], [4.49, 6.004, 10.632], [10.144, 5.498, 5.424]], "O": [[5.9, 4.835, 9.82], [7.833, 7.595, 2.55], [0.03, 7.262, 4.558], [5.548, 0.752, 0.328], [6.233, 8.44, 4.848], [9.192, 9.392, 3.937], [7.144, 5.566, 1.321], [4.262, 2.33, 3.255], [9.017, 1.883, 7.371], [3.305, 4.547, 4.532], [4.21, 10.373, 7.193], [1.005, 9.599, 9.73], [1.51, 5.948, 6.196], [5.952, 4.637, 6.589], [6.252, 2.519, 8.29], [3.924, 2.066, 8.806], [4.221, 5.329, 1.626], [6.598, 0.155, 7.099], [2.171, 2.052, 5.554], [0.447, 4.516, 8.65], [3.025, 4.837, 9.792], [6.892, 10.223, 9.528], [3.494, 8.337, 0.981], [1.215, 9.241, 1.841], [1.997, 8.134, 7.518], [6.803, 0.005, 4.693], [9.88, 8.349, 0.327], [2.704, 7.347, 3.678], [3.906, 8.141, 5.858], [4.666, 2.498, 6.09], [8.943, 4.991, 6.959], [8.579, 3.901, 9.113], [9.545, 1.077, 4.366], [3.084, 7.323, 9.653], [8.083, 7.503, 9.097], [1.497, 6.307, 1.233], [5.679, 5.789, 4.313], [5.934, 7.541, 10.713], [3.07, 2.511, 0.563], [9.52, 9.588, 8.752], [7.477, 2.515, 5.405], [4.174, 10.445, 4.477], [7.331, 2.747, 0.506], [9.681, 2.826, 2.006], [7.369, 9.53, 1.017], [8.308, 6.795, 5.111], [7.49, 0.876, 2.515], [3.373, 0.245, 1.998], [9.017, 5.724, 10.679], [0.548, 2.834, 10.736], [0.223, 9.265, 6.242], [9.027, 4.617, 3.934], [6.701, 3.72, 3.205], [6.001, 8.311, 7.481], [1.341, 4.042, 2.739], [0.527, 7.032, 9.261], [9.771, 10.802, 1.387], [2.799, 3.987, 7.488], [4.252, 9.826, 9.584], [9.289, 0.952, 10.031], [10.021, 7.219, 7.159], [1.749, 9.894, 4.223], [1.043, 1.811, 8.396], [8.422, 9.399, 6.535], [4.158, 6.389, 7.617], [5.278, 9.244, 2.462], [1.116, 1.281, 2.857], [0.249, 3.767, 5.477]], "Ti": [[1.999, 3.826, 5.75], [7.45, 4.387, 10.688], [4.304, 1.661, 1.456], [4.697, 3.4, 7.593], [0.603, 2.756, 1.774], [9.387, 8.252, 5.397], [10.217, 10.014, 10.489], [5.453, 9.944, 5.72], [0.166, 8.661, 8.004], [7.638, 9.058, 8.268]]}}, "run_times": ["melt and quench on the learned potential PET-MAD-S 1.6 (with VASP's single points, to correct its pressure), 6 runs (99 to 102 atoms): 4,263 to 7,951 s each on 4 vCPUs (AMD EPYC, Intel Xeon).", "r²SCAN+rVV10 relaxation in VASP, 6 runs (99 to 102 atoms): 365 to 3,371 s each on 16 vCPUs (AMD EPYC, Intel Xeon).", "r²SCAN response to a field in VASP, 4 runs (99 to 102 atoms): 897 to 2,485 s each on 16 vCPUs (AMD EPYC, Intel Xeon).", "r²SCAN+rVV10 force constants in VASP, 4 runs (99 to 102 atoms): 770 to 1,107 s each on 16 vCPUs (AMD EPYC).", "r²SCAN+rVV10 elastic constants in VASP, 6 runs (99 to 102 atoms): 1,249 to 4,727 s each on 16 vCPUs (AMD EPYC, Intel Xeon).", "HSE06 levels in VASP, 4 runs (99 to 102 atoms): 245 to 308 s each on 16 vCPUs (AMD EPYC).", "r²SCAN optical spectrum in VASP, 4 runs (99 to 102 atoms): 593 to 1,023 s each on 16 vCPUs (AMD EPYC, Intel Xeon)."]}